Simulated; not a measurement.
{"formula": "Na2In2GeSe6", "space_group": "Cc", "property": "relaxed structure and ground state", "method": {"name": "r²SCANh", "program": "dft", "in_general": "The crystal is relaxed with density functional theory in a plane-wave PAW code, using r²SCANh, a hybrid of r²SCAN with a tenth of exact exchange, with spin. DFT starts from a learned potential's guess (PET-MAD or PET-OMat) where that lies near the starting structure, and from the starting structure too where the guess goes far. A few collinear magnetic orders are tried wherever a moment survives, and the relaxation keeps the starting symmetry unless such an order lowers it. All this is at 0 K, for perfectly ordered crystals, without zero-point energy, spin–orbit coupling, a Hubbard U or long-range dispersion forces. Here r²SCAN relaxes each crystal first and searches its magnetic orders. r²SCANh then relaxes it again on a coarser k-mesh, and its energy is corrected to the usual mesh by the change that r²SCAN shows between the two. That leaves an error of about 2 meV per atom in an insulator, and up to 20 in a metal. Where both functionals give a crystal no moments and a gap of over 0.15 eV, and r²SCAN shows that the coarser mesh displaces its structure, that is corrected in the same way."}, "structure": {"cell": {"a": 12.712, "b": 8.259, "c": 12.921, "beta": 108.5}, "sites": [["Na", "4a", 0, 0.0738, 0], ["Na", "4a", 0.2201, 0.2922, 0.6753], ["In", "4a", 0.0406, 0.4204, 0.3154], ["In", "4a", 0.3586, 0.0586, 0.0121], ["Ge", "4a", 0.2949, 0.2226, 0.2567], ["Se", "4a", 0.022, 0.2782, 0.4859], ["Se", "4a", 0.2165, -0.001, 0.818], ["Se", "4a", 0.2191, 0.2445, 0.0671], ["Se", "4a", 0.2526, 0.4577, 0.3406], ["Se", "4a", 0.4198, 0.1988, 0.6307], ["Se", "4a", 0.4892, 0.2284, 0.3054]], "relaxed_in": "r²SCANh", "starting_structure": "a measured one from the Crystallography Open Database", "before_relaxation": {"space_group": "Cc", "cell": {"a": 12.707, "b": 8.116, "c": 12.76, "beta": 108.7}, "sites": [["Na", "4a", 0, 0.0736, 0], ["Na", "4a", 0.2173, 0.317, 0.6601], ["In", "4a", 0.0325, 0.4233, 0.3082], ["In", "4a", 0.3487, 0.0663, 0.0032], ["Ge", "4a", 0.2877, 0.2244, 0.2525], ["Se", "4a", 0.0147, 0.2762, 0.4789], ["Se", "4a", 0.208, 0.006, 0.8069], ["Se", "4a", 0.2128, 0.2582, 0.0606], ["Se", "4a", 0.2452, 0.4588, 0.341], ["Se", "4a", 0.4122, 0.1953, 0.6214], ["Se", "4a", 0.4817, 0.2344, 0.2987]]}}, "values": {"volume_Å3_per_atom": 29.24, "density_g_per_cm3": 4.24, "formation_energy_eV_per_atom": -0.877, "band_gap_eV": 2.51, "least_direct_gap_eV": 2.51, "magnetic_order": "none"}, "measured": ["Measured at an unlisted temperature: a = 12.707 Å, b = 8.116 Å, c = 12.760 Å and β = 108.70° (Zhou et al., Dalton Transactions, 2016; COD 7038848). The relaxed volume is 3.2% larger. In the measured cell, the relaxed fractional coordinates put every atom within 0.24 Å of its measured place."], "notes_on_the_results": {"notes": ["Relaxed Na₂In₂GeSe₆: space group Cc, 22 atoms in the primitive cell, 29.24 Å³ per atom, 4.24 g/cm³", "Neighbours: Na1 has 5 Se at 2.92 to 3.18 Å [distorted NaSe₅ trigonal bipyramid]. Na2 has 4 Se at 2.88 to 3.05 Å [NaSe₄, with angles of 95 to 122°]. In1 and In2 have 4 Se at 2.57 to 2.63 Å [InSe₄ tetrahedron, angles 93 to 116°]. Ge has 4 Se (2 at 2.34, 1 at 2.35 and 1 at 2.37 Å) [GeSe₄ tetrahedron, angles 103 to 117°]. Se1 and Se5 have 2 In at 2.57 to 2.59 Å (100 to 102° apart) and 2 Na at 2.88 to 2.93 Å. Se2, Se3 and Se6 have 1 Ge at 2.34 to 2.35 Å, 1 In at 2.61 to 2.63 Å (Ge–Se–In 99 to 103°) and 1 Na at 2.97 to 3.05 Å. Se4 has 1 Ge at 2.37 Å, 1 In at 2.63 Å and 2 Na at 2.91 and 3.18 Å. The shortest In–Ge distance is 3.76 Å, Na–Ge 3.78 Å and In–In 3.95 Å.", "DFT ends in this structure both from the starting structure and from a learned potential's guess. Those two relaxations were in r²SCAN, from whose result r²SCANh went on.", "Formation energy: −0.877 eV per atom, from bcc Na (space group Im-3m), tetragonal In (space group I4/mmm), Ge (space group Fd-3m) and trigonal Se (space group P3_121).", "Magnetism: no moments.", "r²SCAN had relaxed the crystal to 29.36 Å³ per atom.", "Band gap (r²SCANh): 2.51 eV, direct, at Γ. The valence bands are as high at a point near k = (0, 0.17, 0), to within 0.01 eV. On this structure r²SCAN's gap is 1.94 eV, and direct. Here k is in the reciprocal axes of the conventional cell."]}, "run_times": {"this_calculation": ["The learned potential PET-MAD, first guess at the structure, which DFT may not use (22 atoms): 12 s on 4 vCPUs (AMD EPYC).", "r²SCAN single point, 4 runs (22 atoms): from 16 s to 41 s (both of those: 64 k-points) on 16 vCPUs, summing to 2.0 min.", "r²SCAN single point (22 atoms, 15 k-points): 18 s on 4 vCPUs (AMD EPYC).", "r²SCAN relaxation, 2 runs (22 atoms): 28 s (15 k-points, 6 steps) and 29 s (18 k-points, 5 steps) on 16 vCPUs (Intel Xeon).", "r²SCANh relaxation (22 atoms, 15 k-points, 7 steps): 63 s on 32 vCPUs (AMD EPYC).", "r²SCAN single point with band energies, 2 runs (22 atoms, 18 k-points): 21 s (bands at 14 k-points) and 24 s (bands at 50 k-points) on 16 vCPUs (AMD EPYC).", "r²SCANh single point with band energies (22 atoms, 18 k-points, bands at 2 k-points): 51 s on 32 vCPUs (AMD EPYC).", "Together these used 2.0 vCPU-hours."]}}